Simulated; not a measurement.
{"formula": "Cr3PdN", "space_group": "P-4m2", "property": "dilute substitutional solute", "of": {"solute": "Ca"}, "method": {"name": "r²SCAN supercell, relaxed in a fixed cell and corrected for its strain", "program": "dft", "known_error": "In pure non-magnetic metals, plain r²SCAN missed 22 measured heats of solution by 0.13 eV on average and up to 0.5, 32 changes of volume by 0.6 Å³ and up to 3.8, with transition metals' the worst, and 18 bindings with a vacancy by 0.07 eV and up to 0.2, and all three heats at saturation were 0.3 to 0.7 eV too high; no compound was checked; no magnet was checked in this functional."}, "notes": ["One atom of Ca took the place of one of Cr or Pd or N in an antiferromagnetic supercell of 80 atoms that repeats every 11.2 Å, and the atoms were relaxed in the fixed cell. Each of four unlike sites was calculated.", "An element's sites are numbered in the order in which the structure lists them.", "The remaining notes are on the crystal's structure and ground state.", "A non-collinear magnetic order, of which none was calculated, may be lower.", "r²SCAN can give a metal moments that are too large, or that the real one lacks, and can choose the wrong order.", "r²SCAN's large moments on Cr made several metals' volumes over 5% too large in our tests.", "r²SCAN puts the magnetic metals Cr, Fe and Co too low in energy beside many of their compounds, so this crystal's energy above the hull may be too high."], "caution": "Some of these results are doubtful; see the notes after them.", "structure": {"cell": {"a": 3.943, "c": 4.037}, "sites": [["Cr", "1a", 0, 0, 0], ["Cr", "2g", 0, 0.5, 0.4733], ["Pd", "1b", 0.5, 0.5, 0], ["N", "1d", 0, 0, 0.5]], "relaxed_in": "r²SCAN", "starting_structure": "a calculated one from the Materials Project"}, "values": {"replaces": "Cr", "site": ["Cr", "1a", 0, 0, 0], "heat_of_solution_from_its_element_eV": 0.31, "chemical_potential_of_the_replaced_atom_for_that_heat_from_its_element_eV": 0.0, "heat_of_solution_at_saturation_eV": 1.86, "change_of_volume_Å3_per_solute_atom": 12.7}, "ground_state": {"method": "r²SCAN", "program": "dft", "energy_above_hull_meV_per_atom": 24, "magnetic_order": "antiferromagnetic"}, "notes_on_the_results": {"notes": ["Its heat of solution on Cr1 is 0.31 eV, counted from fcc Ca (space group Fm-3m). By these energies the host lies above a mixture of other phases, and so can't grow in equilibrium. The conditions that those would set stand in for its growth, with a chemical potential, counted from the element at 0 K, of 0.00 eV for Cr. The heat would be 0.44 eV on Cr2, 1.88 eV on Pd and 4.94 eV on N. At saturation the heat on Cr1 is 1.86 eV, with chemical potentials, counted from the elements at 0 K, of −1.55 eV for Ca and 0.00 eV for Cr, in equilibrium with elemental Cr, solid CrPd (structure by analogy) and solid CaPd₂ from the Materials Project. That heat depends on how stable solid CrPd really is, for which only a predicted structure was used. The higher the heat at saturation, the less dissolves. The host lies 24 meV per atom above its competing phases of other formulas, and is taken as level with them for the chemical potentials, which is a convention: setting them by the host and some of those phases could move a heat by many times that much.", "With the Ca on Cr1, relaxing moves the nearest atoms: 2 N by 0.22 Å outwards. The Ca stays on the site, and as nearest neighbours has 2 N at 2.24 Å. By the cell's stress and the host's bulk modulus, each atom of Ca would swell the crystal by 12.7 Å³, or 101% of a mean atom's volume. For the fixed cell's strain, 0.05 eV has been taken off its energy there. For a large misfit, larger cells changed the heats by up to 0.2 eV in our three tests, and may change them by more. The Ca itself has next to no moment. The cell has a net moment of 3.03 μB.", "On Cr2 the Ca would change the volume by +13.3 Å³, and has 2 N at 2.20 Å. On Pd it would change the volume by +12.7 Å³, and has 12 Cr at 2.86 to 3.03 Å. On N it would change the volume by +22.4 Å³, ends 1.83 Å off the site, and has 1 N at 2.29 Å, 2 Cr at 2.62 Å and 2 Pd at 2.70 Å.", "No site between the atoms was calculated. Each cell was relaxed again after the Ca had been pushed 0.3 Å off its place, so that no symmetry could hold it. That lowered the cell's energy by 5.49 eV for the lone Ca on N, and the results above are for that form. A lower form may still have been missed. Zero-point motion and the entropy of vibrations are left out.", "The remaining notes are on the crystal's structure and ground state.", "The crystal's relaxation began in space group Pm-3m with 5 atoms in the primitive cell, and didn't keep that symmetry."]}, "run_times": {"this_property": ["Choice of a supercell: 2 s on 16 vCPUs (AMD EPYC).", "r²SCAN single point, 7 runs (spin-polarised): from 8 s (10 atoms, 1,152 k-points) to 9.8 min (80 atoms, 144 k-points) on 16 vCPUs, summing to 26 min.", "r²SCAN single point (80 atoms, 144 k-points, spin-polarised): 5.5 min on 32 vCPUs (AMD EPYC).", "r²SCAN relaxation in a fixed cell, 13 runs (80 atoms, 16 k-points, spin-polarised): from 44 s (5 steps) to 17 min (20 steps) on 16 vCPUs, summing to 52 min.", "Together these used 24 vCPU-hours.", "Its runs, timed or not, include those on the perfect crystal, but not any shared ones behind its elements' energies and its competing phases."]}}